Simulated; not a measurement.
{"formula": "InAlVF6", "space_group": "P312", "property": "phonon spectrum", "method": {"name": "harmonic phonons by finite displacements in r²SCAN+U", "program": "The DFT code for the forces and phonopy 4.13 for the dynamical matrices, with our own scripts for the force constants, their interpolation and the sums", "known_error": "In our tests of r²SCAN on magnetic insulators, mostly with a U, the highest optical frequency at Γ, without any longitudinal shift, was typically 1% from the measured one and at worst 35% (17 crystals), and the entropy, which lacks the spins' part, up to 22% too low (4). Those tests had phonopy's usual interpolation, and not this one, which hasn't been tested against measurement. It's least sure for the softest sound waves, which it can make too stiff or too soft, and so for the displacements, above all in layers, chains or molecules."}, "notes": ["The force constants are from frozen waves at 4 distinct wavevectors, on a superlattice that is at least 10 Å across.", "The LO–TO splitting is from Born charges and ε∞ found by perturbation theory with PBEsol+U, on the crystal as relaxed in PBEsol+U, with a U of 2.4 eV on V, so the longitudinal modes and the highest frequency are less sure than the rest.", "The optical frequencies at Γ are without the shift of the longitudinal modes.", "The sums over the modes are given whether or not the crystal survives to each temperature, and leave out anharmonicity, thermal expansion and the spins' part.", "An instability between the calculated wavevectors could be missed, as could a weak one to a uniform strain.", "The Debye temperature is that of a Debye spectrum with the same mean frequency, and can lie far from the usual one, which rests on the sound waves.", "The remaining notes are on the crystal's structure and ground state.", "In our tests on five chlorides and bromides, the gap in r²SCAN with a U was up to 1.5 eV too narrow. We have tested no fluoride, whose gap may be several eV too narrow.", "r²SCAN+U can choose the wrong magnetic order, or give one to a crystal that really has none."], "caution": "The crystal's structure or ground state is in some doubt; see the notes after the results.", "structure": {"cell": {"a": 5.258, "c": 5.931}, "sites": [["In", "1a", 0, 0, 0], ["Al", "1d", "1/3", "2/3", 0.5], ["V", "1f", "2/3", "1/3", 0.5], ["F", "6l", 0.0386, 0.3905, 0.3278]], "relaxed_in": "r²SCAN+U (U = 1 eV on V)", "starting_structure": "a calculated one from the Alexandria database"}, "values": {"has_imaginary_modes": false, "highest_frequency_cm-1": 635, "optical_frequencies_at_gamma_cm-1": [56, 56, 58, 121, 144, 144, 233, 235, 249, 249, 325, 325, 364, 364, 370, 370, 421, 421, 430, 438, 522, 550, 568, 568], "highest_longitudinal_frequency_at_gamma_cm-1": 635, "frequencies_at_zone_boundary_cm-1": {"L": [37, 46, 49, 50, 72, 84, 132, 172, 183, 191, 209, 231, 253, 287, 336, 367, 371, 380, 400, 421, 429, 431, 454, 529, 549, 576, 604], "A": [38, 38, 44, 44, 76, 100, 130, 144, 144, 228, 247, 250, 250, 335, 335, 364, 364, 374, 374, 417, 417, 437, 441, 520, 564, 564, 628], "M": [39, 44, 48, 59, 77, 84, 133, 168, 192, 199, 204, 231, 253, 293, 333, 364, 368, 390, 398, 408, 423, 437, 456, 531, 545, 569, 632]}, "dispersion_cm-1": {"(ζ, 0, 0)": {"ζ = 0": [0, 0, 0, 56, 58, 78, 121, 144, 145, 233, 235, 249, 252, 325, 334, 364, 365, 370, 370, 421, 430, 438, 459, 522, 550, 568, 635], "ζ = 1/4*": [22, 35, 58, 59, 62, 108, 112, 147, 150, 212, 220, 256, 264, 307, 322, 364, 366, 381, 386, 416, 426, 442, 455, 527, 547, 568, 633], "ζ = 1/2": [39, 44, 48, 59, 77, 84, 133, 168, 192, 199, 204, 231, 253, 293, 333, 364, 368, 390, 398, 408, 423, 437, 456, 531, 545, 569, 632]}, "(ζ, ζ, 0)": {"ζ = 0": [0, 0, 0, 56, 58, 78, 121, 144, 145, 233, 235, 249, 252, 325, 334, 364, 365, 370, 370, 421, 430, 438, 459, 522, 550, 568, 635], "ζ = 1/3*": [44, 50, 51, 70, 75, 103, 146, 148, 170, 189, 219, 237, 263, 296, 319, 365, 369, 382, 403, 409, 426, 433, 456, 528, 546, 600, 604], "ζ = 1/2": [39, 44, 48, 59, 77, 84, 133, 168, 192, 199, 204, 231, 253, 293, 333, 364, 368, 390, 398, 408, 423, 437, 456, 531, 545, 569, 632]}, "(0, 0, ζ)": {"ζ = 0": [0, 0, 0, 56, 56, 113, 130, 144, 144, 233, 242, 249, 249, 325, 325, 364, 364, 370, 370, 421, 421, 438, 440, 522, 568, 568, 621], "ζ = 1/4*": [22, 22, 48, 52, 54, 110, 129, 144, 144, 230, 245, 249, 250, 329, 332, 364, 364, 369, 374, 419, 419, 437, 441, 521, 565, 567, 625], "ζ = 1/2": [38, 38, 44, 44, 76, 100, 130, 144, 144, 228, 247, 250, 250, 335, 335, 364, 364, 374, 374, 417, 417, 437, 441, 520, 564, 564, 628]}}, "density_of_states": {"bin_width_cm-1": 40, "percent_of_modes": [3, 15, 5, 7, 4, 8, 6, 4, 4, 13, 11, 5, 0, 6, 5, 3]}, "mean_frequency_cm-1": 291, "mean_frequency_by_element_cm-1": {"In": 52, "Al": 450, "V": 254, "F": 311}, "debye_temperature_of_the_mean_frequency_K": 559, "widest_gap_cm-1": 61, "branch_groups": [{"branches": 13, "range_cm-1": [0, 270], "kinetic_energy_percent": {"F": 58, "In": 23, "V": 14}}, {"branches": 2, "range_cm-1": [287, 336], "kinetic_energy_percent": {"F": 74, "V": 16}}, {"branches": 8, "range_cm-1": [361, 459], "kinetic_energy_percent": {"F": 86, "V": 10}}, {"branches": 1, "range_cm-1": [520, 531], "kinetic_energy_percent": {"F": 95}}, {"branches": 3, "range_cm-1": [545, 635], "kinetic_energy_percent": {"Al": 62, "F": 36}}], "zero_point_energy_meV_per_atom": 54.2, "vibrational_free_energy_meV_per_atom": {"50 K": 53, "100 K": 50, "200 K": 36, "298 K": 13, "600 K": -94, "1000 K": -294}, "vibrational_entropy_J_per_K_mol_atoms": {"50 K": 3.8, "100 K": 9.0, "200 K": 18.3, "298 K": 25.8, "600 K": 41.4, "1000 K": 53.8}, "isochoric_heat_capacity_J_per_K_mol_atoms": {"50 K": 5.3, "100 K": 10.0, "200 K": 17.0, "298 K": 20.5, "600 K": 23.6, "1000 K": 24.5}, "isochoric_specific_heat_at_298_K_J_per_g_K": 0.601, "mean_on_site_force_constant_N_per_m": {"In": 23, "Al": 379, "V": 252, "F": 133}, "rms_displacement_along_one_axis_at_298_K_Å": {"In": 0.175, "Al": 0.115, "V": 0.116, "F": 0.142}, "rms_displacement_along_one_axis_at_0_K_Å": {"In": 0.056, "Al": 0.05, "V": 0.047, "F": 0.067}, "rms_displacement_by_axis_at_298_K_Å": {"In": {"c": 0.177, "perpendicular to c": 0.174}, "Al": {"c": 0.136, "perpendicular to c": 0.103}, "V": {"c": 0.14, "perpendicular to c": 0.102}, "F": {"c": 0.158, "perpendicular to c": 0.132}}}, "ground_state": {"method": "r²SCAN+U", "program": "dft", "energy_above_hull_meV_per_atom": 60, "magnetic_order": "ferromagnetic", "kind_of_order_is_decided_in_this_method": false}, "notes_on_the_results": {"notes": ["For the interpolation, each force constant, apart from the dipoles' part, which is summed by Ewald's method, is shared among its pair's periodic images, with weights that fall as the seventh power of their distance, and the shares are then adjusted to meet Born and Huang's conditions of rotational invariance and zero stress. That leaves the modes at the superlattice's own wavevectors as they were calculated.", "The zone's boundary is listed only where a wave doubles the cell. The softest mode there has 74% of its kinetic energy on In and 14% on F, and moves the atoms mostly perpendicular to c. In moves furthest.", "The forces are those of its calculated ferromagnetic order at 0 K.", "The dispersion's lines are in the reciprocal axes of the conventional cell, and run from Γ up to the wave that doubles the primitive cell. A point with * is interpolated, which is least sure for the lowest branches, and can make a real mode imaginary, or an imaginary one real. At ζ = 0 the longitudinal modes have their shift for that direction.", "The remaining notes are on the crystal's structure and ground state.", "The magnetic order is undecided, since the lowest states are too close to rank with confidence.", "The gap depends on the order: in r²SCAN+U and on the same k-points, another state, with opposed spins and no net moment, has a gap that is 0.06 eV wider."]}, "run_times": {"this_property": ["r²SCAN+U single point (9 atoms, 192 k-points, spin-polarised): 25 s on 4 vCPUs (AMD EPYC).", "r²SCAN+U single point, 46 runs (spin-polarised): from 12 s (9 atoms, 192 k-points) to 33 s (18 atoms, 96 k-points) on 16 vCPUs (AMD EPYC), summing to 18 min.", "PBEsol+U single point (9 atoms, 81 k-points, spin-polarised): 9 s on 4 vCPUs (AMD EPYC).", "PBEsol+U relaxation (9 atoms, 81 k-points, spin-polarised, 7 steps): 14 s on 4 vCPUs (AMD EPYC).", "PBEsol+U relaxation (9 atoms, 7×7×7 k-mesh, spin-polarised, 2 steps): 9 s on 16 vCPUs (AMD EPYC).", "PBEsol+U single point with band energies, 3 runs (9 atoms, 7×7×7 k-mesh, spin-polarised): from 18 s (bands at 18 k-points) to 26 s (bands at 69 k-points) on 4 vCPUs (AMD EPYC), summing to 62 s.", "PBEsol+U DFPT permittivity and Born charges with their ground state (9 atoms, 5×5×5 k-mesh, further k-points of its own for the field's response, spin-polarised): 20 s on 16 vCPUs (AMD EPYC).", "phonopy, phonon spectrum and thermal properties from given force constants (9 atoms): 2 s on 4 vCPUs (AMD EPYC).", "phonopy, phonon spectrum and thermal properties from given force constants (9 atoms): 9 s on 1 vCPU (Intel Xeon).", "phonopy, phonon density of states from given force constants (9 atoms): 4 s on 1 vCPU (Intel Xeon).", "phonopy, phonon dispersion from given force constants (9 atoms): 1 s on 1 vCPU (Intel Xeon).", "Together these used 4.9 vCPU-hours."]}}